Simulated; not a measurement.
{"formula": "Ag2ZrTe3", "space_group": "C2/m", "property": "Seebeck coefficient against doping and temperature", "of": {"carriers": "electrons"}, "method": {"name": "Boltzmann equation at a constant relaxation time, on HSE06's bands with spin–orbit coupling, as our own script fitted them to its levels and r²SCAN's", "program": "The DFT code and BoltzTraP2 26.3.1", "known_error": "In our tests on 16 doped crystals with gaps under 1 eV in r²SCAN, it missed 66 measured coefficients by 20 μV/K in the median, and nine in ten by under 70."}, "notes": ["BoltzTraP2 interpolated the bands from 254 k-points that symmetry leaves distinct, and misses further points near the edges by about 1 meV.", "Each mass is that of one parabolic band with as many electrons and the same conductivity or Seebeck coefficient. Those are of the electrons alone, and count the undoped crystal's own among them.", "The values without an axis are for grains of all orientations side by side. In so low a symmetry the axes are the conductivity's principal ones, which are found anew at each doping and temperature.", "While one sign of carrier conducts, the coefficient depends on how the relaxation time changes with energy, and not on its length. The second set of values has scattering in proportion to the density of states, which in doped crystals missed measurements by more, nearly always falling short, and sometimes had the wrong sign.", "The highest power factor is sought among the dopings of 10¹⁷ to 10²¹ per cm³ that give the coefficient the carriers' own sign, and leave the Fermi level within 0.5 eV of the gap.", "Doping only moves the Fermi level in the static crystal's bands, which is crude at 10²¹ per cm³. Phonon drag and polarons are left out, and whether the crystal can be so doped or so heated isn't calculated.", "The remaining notes are on the crystal's structure and ground state.", "r²SCAN+rVV10 puts Cu's and Ag's filled d levels too high, so such a compound's gap is typically 0.6 to 1.1 eV too narrow, and can close."], "caution": "Some of these results are doubtful; see the notes after them.", "values": {"net_doping_per_cm3": [1e+18, 1e+19, 1e+20, 1e+21], "seebeck_coefficient_microvolt_per_K": {"300 K": [-583, -385, -187, -16], "600 K": [-626, -436, -237, -49], "900 K": [-114, -435, -268, -81]}, "seebeck_coefficient_with_scattering_by_density_of_states_microvolt_per_K": {"300 K": [-560, -363, -173, -6], "600 K": [-601, -421, -222, -19], "900 K": [16, -398, -246, -39]}, "seebeck_coefficient_by_axis_microvolt_per_K": {"best conducting": {"300 K": [-588, -389, -191, -19], "600 K": [-634, -440, -239, -44], "900 K": [-278, -448, -266, -67]}, "second": {"300 K": [-572, -374, -180, 3], "600 K": [-614, -425, -226, -48], "900 K": [48, -424, -260, -92]}, "third": {"300 K": [-578, -380, -186, -34], "600 K": [-590, -455, -259, -102], "900 K": [191, -346, -316, -157]}}, "conductivity_over_relaxation_time_1e18_per_ohm_m_s": {"300 K": [0.028, 0.28, 3.0, 24], "600 K": [0.029, 0.29, 2.9, 23], "900 K": [0.089, 0.28, 2.7, 21]}, "conductivity_over_relaxation_time_by_axis_1e18_per_ohm_m_s": {"best conducting": {"300 K": [0.056, 0.56, 6.0, 54], "600 K": [0.06, 0.6, 6.1, 49], "900 K": [0.15, 0.58, 5.6, 43]}, "second": {"300 K": [0.024, 0.24, 2.5, 14], "600 K": [0.023, 0.23, 2.3, 14], "900 K": [0.076, 0.21, 2.0, 14]}, "third": {"300 K": [0.004, 0.04, 0.41, 4.7], "600 K": [0.0045, 0.043, 0.44, 4.9], "900 K": [0.04, 0.054, 0.47, 5.4]}}, "undoped_seebeck_coefficient_microvolt_per_K": {"600 K": 114, "900 K": 71}, "undoped_seebeck_coefficient_with_scattering_by_density_of_states_microvolt_per_K": {"600 K": 358, "900 K": 174}, "undoped_seebeck_coefficient_by_axis_microvolt_per_K": {"best conducting": {"600 K": -196, "900 K": -113}, "second": {"600 K": 434, "900 K": 284}, "third": {"600 K": 323, "900 K": 218}}, "undoped_conductivity_over_relaxation_time_1e18_per_ohm_m_s": {"600 K": 0.0042, "900 K": 0.087}, "undoped_conductivity_over_relaxation_time_by_axis_1e18_per_ohm_m_s": {"best conducting": {"600 K": 0.0061, "900 K": 0.13}, "second": {"600 K": 0.0044, "900 K": 0.084}, "third": {"600 K": 0.0022, "900 K": 0.045}}, "undoped_carriers_of_each_sign_per_cm3": {"600 K": 6.1e+16, "900 K": 1.4e+18}, "fermi_level_above_the_conduction_band_bottom_eV": {"300 K": [-0.11, -0.05, 0.02, 0.23], "600 K": [-0.27, -0.15, -0.02, 0.22], "900 K": [-0.39, -0.26, -0.08, 0.2]}, "conductivity_mass_in_electron_masses": {"300 K": [1.0, 1.0, 0.95, 1.2], "600 K": [0.97, 0.97, 0.96, 1.2], "900 K": [1.0, 1.0, 1.1, 1.4]}, "seebeck_mass_in_electron_masses": {"300 K": [2.0, 2.0, 1.9, 0.52], "600 K": [1.5, 1.5, 1.4, 0.82], "900 K": [1.3, 1.3, 1.2, 0.94]}, "highest_power_factor_over_relaxation_time_1e10_W_per_m_K2_s": {"300 K": 11, "600 K": 18, "900 K": 23}, "doping_at_that_power_factor_per_cm3": {"300 K": 1e+20, "600 K": 2e+20, "900 K": 3e+20}, "seebeck_coefficient_at_that_power_factor_microvolt_per_K": {"300 K": -161, "600 K": -179, "900 K": -182}, "gap_of_these_bands_eV": 0.77}, "structure": {"cell": {"a": 21.019, "b": 4.216, "c": 7.533, "beta": 92.97}, "sites": [["Ag", "4i", 0.04, 0, 0.1584], ["Ag", "4i", 0.2921, 0, 0.5506], ["Zr", "4i", 0.3536, 0, 0.9367], ["Te", "4i", 0.0962, 0, 0.8311], ["Te", "4i", 0.2429, 0, 0.1981], ["Te", "4i", 0.4217, 0, 0.6268]], "relaxed_in": "r²SCAN+rVV10", "starting_structure": "a calculated one, made by putting other elements into a structure from the Materials Project or the Crystallography Open Database and relaxing it with the learned potential PET-OMat"}, "ground_state": {"method": "r²SCAN+rVV10", "program": "dft", "energy_above_hull_meV_per_atom": 7, "magnetic_order": "none"}, "notes_on_the_results": {"notes": ["The bands are r²SCAN's, corrected by a fit to HSE06's own levels at 48 k-points. Near the edges the fit misses a point that is left out of it by about 7 meV, on average.", "The bands have a gap of 0.77 eV, against a gap of 0.48 eV in r²SCAN with spin–orbit coupling. HSE06 was made self-consistent on a thin k-mesh, which can widen a narrow gap by about 0.05 eV.", "Within 0.3 eV of their bottom, the conduction bands have minima at the zone-boundary point k = (0, 0, 0.5) (one valley) and at a point near k = (0.99, 0.36, −0.5) (2 valleys, 0.27 eV higher). Here k is in the reciprocal axes of the conventional cell. Near the valence band's top the fit misses one of HSE06's own levels by 32 meV. Valleys with a barrier of under 15 meV between them count as one.", "The undoped crystal's own electrons and holes change the coefficient by 10 μV/K or more up to 10¹⁹ per cm³ at 900 K, and the second set's often at heavier doping and lower temperature too. Those values hang on the gap, and on giving electrons and holes the same relaxation time.", "The undoped values hang on the gap, and the coefficient above all on the assumption that electrons and holes have the same relaxation time. At 600 K they hold only for a perfect crystal, since a real one's defects can outnumber so few carriers. At 300 K the gap is too wide for the sums to give them."]}, "run_times": {"this_property": ["r²SCAN single point, 2 runs (12 atoms): 12 s (36 k-points) and 25 s (135 k-points) on 4 vCPUs (AMD EPYC).", "r²SCAN single point with band energies, 2 runs (12 atoms, 80 k-points): 8 s (bands at 31 k-points) and 19 s (bands at 133 k-points) on 16 vCPUs (AMD EPYC).", "r²SCAN single point with band energies (12 atoms, 80 k-points, bands at 10 k-points): 21 s on 4 vCPUs (AMD EPYC).", "r²SCAN+SOC single point with band energies, 7 runs (12 atoms, 60 k-points): from 16 s (bands at 6 k-points) to 44 s (bands at 60 k-points) on 16 vCPUs (AMD EPYC), summing to 3.7 min.", "Gaussian-process model of a hybrid's correction to the bands, 4 runs: 1 to 2 s each on 4 vCPUs (AMD EPYC), summing to 6 s.", "HSE06+SOC single point with band energies, 6 runs (12 atoms, 15 k-points, light settings): from 48 s (bands at 6 k-points) to 3.3 min (bands at 9 k-points) on 32 vCPUs, summing to 10 min.", "BoltzTraP2, band interpolation and Boltzmann transport (12 atoms, 10 bands, 254 irreducible k-points): 5 s on 4 vCPUs (Intel Xeon).", "BoltzTraP2, band interpolation and search for valleys (12 atoms, 10 bands, 254 irreducible k-points): 3 s on 4 vCPUs (Intel Xeon).", "Together these used 6.6 vCPU-hours."]}}